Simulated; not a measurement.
{"formula": "Fe(SeO3)F", "space_group": "P2_1/c", "property": "magnetic ordering temperature, exchange couplings and magnons", "method": {"name": "r²SCAN+U (U = 2.5 eV on Fe) fit to collinear orders' energies, with a classical Monte Carlo", "program": "The DFT code and UppASD 6.0.2", "known_error": "On oxides and fluorides with a U it was mostly too low, and came within a quarter of the measured ordering temperature for 7 of 9 in our first test but only 1 of 11 in a second, where it gave 0.1 to 2 times the measured one, and it was far too high for a ferromagnetic iodide."}, "notes": ["The couplings are from the energies of collinear orders, with the relaxed crystal held. 19 runs were made, in cells of up to 48 atoms. The k-meshes have 15 to 40 points.", "The Curie–Weiss temperature is much rougher than an ordering temperature, and can have the wrong sign where couplings compete.", "A coupling's neighbours are the number of such pairs that an atom of its first site has, on average.", "With the same couplings, quantum spins S would have mean-field and Curie–Weiss temperatures (S + 1)/S times as large as these classical ones.", "With a U the couplings and magnons may still be too strong. Classical spins order too low, which can hide that in the temperature.", "The remaining notes are on the crystal's structure and ground state.", "In our tests on oxides, the gap in r²SCAN with a U missed measured ones by 0.5 eV on average, and was about as often too wide as too narrow.", "r²SCAN+U can choose the wrong magnetic order, or give one to a crystal that really has none."], "caution": "Some of these results are doubtful; see the notes after them.", "structure": {"cell": {"a": 5.008, "b": 5.191, "c": 12.386, "beta": 105.5}, "sites": [["Fe", "4e", 0.1179, 0.2456, 0.0727], ["Se", "4e", 0.3184, 0.1438, 0.335], ["O", "4e", 0.0897, 0.0774, 0.21], ["O", "4e", 0.1129, 0.0613, 0.4243], ["O", "4e", 0.4821, 0.1253, 0.6523], ["F", "4e", 0.2371, 0.5645, 0.5075]], "relaxed_in": "r²SCAN+U (U = 2.5 eV on Fe)", "starting_structure": "a measured one from the Crystallography Open Database"}, "values": {"neel_temperature_K": null, "mean_field_temperature_K": 100, "curie_weiss_temperature_K": -153, "model_keeps_the_order": true, "magnon_bandwidth_meV": 12, "fastest_magnon_speed_km_per_s": 6.3, "mean_spins_with_what_they_induce_μB": {"Fe": 5.0}, "chief_couplings": [{"pair": "Fe–Fe", "distance_Å": 3.16, "neighbours": 1, "spins": "opposed", "J_meV": -8.0}, {"pair": "Fe–Fe", "distance_Å": 3.24, "neighbours": 1, "spins": "opposed", "J_meV": -10.8}, {"pair": "Fe–Fe", "distance_Å": 5.01, "neighbours": 2, "spins": "opposed", "J_meV": -0.8}, {"pair": "Fe–Fe", "distance_Å": 5.3, "neighbours": 1, "spins": "parallel", "J_meV": -0.23}, {"pair": "Fe–Fe", "distance_Å": 5.34, "neighbours": 1, "spins": "parallel", "J_meV": -3.5}, {"pair": "Fe–Fe", "distance_Å": 5.49, "neighbours": 2, "spins": "parallel", "J_meV": -1.5}, {"pair": "Fe–Fe", "distance_Å": 5.63, "neighbours": 2, "spins": "opposed", "J_meV": -3.2}, {"pair": "Fe–Fe", "distance_Å": 6.19, "neighbours": 2, "spins": "opposed", "J_meV": -2.9}, {"pair": "Fe–Fe", "distance_Å": 6.85, "neighbours": 2, "spins": "parallel", "J_meV": -0.12}]}, "ground_state": {"method": "r²SCAN+U", "program": "dft", "energy_above_hull_meV_per_atom": 0, "magnetic_order": "antiferromagnetic"}, "notes_on_the_results": {"notes": ["They are fitted to E = −Σ J e·e over pairs of unit vectors, so a positive J favours parallel spins. There are 11 couplings, out to 7.2 Å, which take in those of longer bonds. Of the couplings, 2 are too small to tell from none, and taken as none. The fit has no separate term for 2 bonds within that reach. The fit misses the energies by 0.05 meV per spin, where those energies span 33 meV per spin.", "All of one atom's couplings add up to: Fe +25.8 meV. In such a sum each counts as positive where it favours this order. In the model, parallel spins lie 33 meV per spin above this order, with the structure held.", "This order isn't quite stable in the model, but cooling it in UppASD finds nothing that is lower by a thousandth of its energy.", "In a classical Monte Carlo (UppASD) it orders at 49 K, against 100 K in mean field. In one direction the order has next to no stiffness, so the Monte Carlo's figure depends much on the shape of the sample that was simulated, and isn't given as a value.", "The magnons are from linear spin-wave theory without anisotropy. The long waves' speed in the slowest direction couldn't be settled."]}, "run_times": {"this_property": ["r²SCAN+U single point, 19 runs (spin-polarised): from 12 s (24 atoms, 40 k-points) to 78 s (48 atoms, 18 k-points) on 16 vCPUs, summing to 14 min.", "UppASD, classical Heisenberg Monte Carlo temperature scan with the model's ground state and spin waves (8 spins and 56 couplings per cell, supercells of some thousands of spins): 26 s on 16 vCPUs (Intel Xeon).", "Together these used 3.9 vCPU-hours."]}}